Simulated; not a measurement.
{"formula": "VRu2Ir6", "space_group": "C2/m", "property": "electric field gradients and quadrupole couplings", "method": {"name": "r²SCAN", "program": "dft", "known_error": "These runs use's own PAW data, which differ from the ground state's."}, "notes": ["The gradients are for atoms at rest. Vzz is the tensor's principal value of largest size. A coupling is the size of eQVzz/h, for the isotope's tabulated quadrupole moment Q (Stone, IAEA, INDC(NDS)-0833, 2021). A site's number counts its element's sites in the structure's order.", "Spin–orbit coupling is left out, which can move the gradients at and beside Ir. In our tests it moved some heavy elements' by next to nothing, and Bi's in Bi₂Se₃ by over half."], "caution": "Some of these results are doubtful; see the notes after them.", "values": {"sites": {"V": {"Vzz_1e21_V_per_m2": 0.51, "asymmetry": 0.8, "isotope": "51V", "quadrupole_coupling_size_MHz": 0.638, "highest_NQR_line_MHz": 0.127}, "Ru": {"Vzz_1e21_V_per_m2": 1.87, "asymmetry": 0.9, "isotope": "101Ru", "quadrupole_coupling_size_MHz": 20.7, "highest_NQR_line_MHz": 5.58}, "Ir1": {"Vzz_1e21_V_per_m2": 1.97, "asymmetry": 0.31, "Vzz_axis": "towards a neighbouring Ir", "isotope": "191Ir", "quadrupole_coupling_size_MHz": 38.9, "highest_NQR_line_MHz": 19.8}, "Ir2": {"Vzz_1e21_V_per_m2": 3.52, "asymmetry": 0.92, "Vzz_axis": "at 76° to its shortest bond (to V)", "isotope": "191Ir", "quadrupole_coupling_size_MHz": 69.4, "highest_NQR_line_MHz": 39.3}, "Ir3": {"Vzz_1e21_V_per_m2": -4.61, "asymmetry": 0.9, "Vzz_axis": "at 44° to its shortest bond (to Ru)", "isotope": "191Ir", "quadrupole_coupling_size_MHz": 91.0, "highest_NQR_line_MHz": 51.2}}}, "structure": {"cell": {"a": 11.438, "b": 3.821, "c": 6.033, "beta": 108.41}, "sites": [["V", "2a", 0, 0, 0], ["Ru", "4i", 0.4439, 0, 0.6668], ["Ir", "4i", 0.1082, 0, 0.6674], ["Ir", "4i", 0.2191, 0, 0.3304], ["Ir", "4i", 0.3389, 0, 0.0023]], "relaxed_in": "r²SCAN", "starting_structure": "a calculated one from the Alexandria database"}, "ground_state": {"method": "r²SCAN", "program": "dft", "energy_above_hull_meV_per_atom": 87, "magnetic_order": "none"}, "notes_on_the_results": {"notes": ["By Löwdin's projections in the DFT code, Ir1's d orbitals hold 7.85 electrons, and dxy + dx²−y² − (dxz + dyz)/2 − dz² is +0.04, with z along the axis of Vzz; Ir2's d orbitals hold 7.87 electrons, and dxy + dx²−y² − (dxz + dyz)/2 − dz² is +0.03, with z along the axis of Vzz; Ir3's d orbitals hold 7.85 electrons, and dxy + dx²−y² − (dxz + dyz)/2 − dz² is +0.04, with z along the axis of Vzz. These counts move charge from anions to cations, so they compare only between sites with like neighbours, and to about 0.03 electron. A positive imbalance makes Vzz more positive, but uneven p orbitals, which aren't counted, often outweigh it.", "The gradient at Ir1, Ir2 and Ir3 is less sure than the known error says.", "At V and Ru, a coarser mesh of k-points may change the gradient by up to a quarter, or by 0.04 × 10²¹ V/m² where it is small.", "Where the asymmetry is near 1, Vzz's sign and axis say little."]}, "run_times": {"this_property": ["r²SCAN single point with electric field gradients (9 atoms, 3,402 k-points): 91 s on 16 vCPUs (Intel Xeon).", "r²SCAN single point with electric field gradients on a coarser k-mesh as a check (9 atoms, 1,617 k-points): 1.9 min on 4 vCPUs (Intel Xeon).", "r²SCAN single point (9 atoms, 784 k-points): 23 s on 16 vCPUs (Intel Xeon).", "Together these used 38 vCPU-minutes."]}}